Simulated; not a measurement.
{"formula": "KO3", "space_group": "I4/mcm", "property": "relaxed structure and formation energy", "method": {"name": "r²SCAN", "program": "dft", "known_error": "On oxides and halides in our tests, it missed measured formation enthalpies by 0.07 eV per atom and volumes by 1% on average. Its competing phases and elements may have used one too. Put on one zero, their energies agreed within 0.13 meV per atom in nine of ten, but about one magnetic run in fifty ended in another state."}, "notes": ["A learned potential took the relaxation's first steps, and DFT finished it. No distortion of lower symmetry was looked for, except any that an order of spins or orbitals brings, so the crystal may be unstable against one.", "The hull is built from a list of measured and predicted phases of these elements, in the same method. Most of those were relaxed by a learned potential and then loosely by DFT, which in a few left the potential's cell as it was.", "A label such as K1 counts that element's sites, in the structure's order.", "The formation energy is relative to bcc K and O₂ molecules.", "Where the moments lie on non-metals, the gap in r²SCAN can be far narrower than a hybrid functional's.", "r²SCAN can choose the wrong magnetic order, or give one to a crystal that really has none."], "structure": {"cell": {"a": 8.614, "c": 7.066}, "sites": [["K", "4a", 0, 0, 0.25], ["K", "4b", 0, 0.5, 0.25], ["O", "8h", 0.22, 0.72, 0], ["O", "16k", 0.0665, 0.7507, 0]], "relaxed_in": "r²SCAN", "before_relaxation": {"source": "a measured one from the Crystallography Open Database", "space_group": "I4/mcm", "cell": {"a": 8.636, "c": 7.141}, "sites": [["K", "4a", 0, 0, 0.25], ["K", "4b", 0, 0.5, 0.25], ["O", "8h", 0.2193, 0.7193, 0], ["O", "16k", 0.0667, 0.7511, 0]]}}, "values": {"formation_energy_eV_per_atom": -0.67, "energy_above_hull_meV_per_atom": 45, "cohesive_energy_eV_per_atom": 3.01, "band_gap_eV": 1.73, "gap_is_direct": false, "least_direct_gap_eV": 1.74, "density_g_per_cm3": 2.21, "volume_Å3_per_atom": 16.38, "magnetic_order": "antiferromagnetic", "kind_of_order_is_decided_in_this_method": true, "net_moment_μB_per_formula_unit": 0.0, "dimensions_of_bonding": 3, "is_polar": false, "nearest_neighbours_Å": {"O–O": 1.35, "K–O": 2.84}, "neighbours": {"K1": "8 O at 2.84 Å [8 more O at 3.54 Å]", "K2": "8 O at 2.85 Å [4 more O at 3.21 Å]", "O1": "2 O at 1.35 Å (113° apart)", "O2": "1 O at 1.35 Å and 4 K (2 at 2.84 and 2 at 2.85 Å)"}, "shortest_distances_of_other_pairs_Å": {"K–K": 3.53}, "lowest_mixture_of_other_formulas": [{"formula": "KO2", "space_group": "Immm", "share_of_atoms": 0.75, "formation_energy_eV_per_atom": -0.945, "structure_is_by_analogy": true}, {"formula": "O2", "space_group": "C2/m", "share_of_atoms": 0.25, "formation_energy_eV_per_atom": -0.028, "structure_is_from": "the Materials Project"}], "energy_above_that_mixture_meV_per_atom": 45}, "measured": ["Measured at 253 K: a = 8.636 Å and c = 7.141 Å (Revue de Chimie Minerale 24, 446, 1987; COD 1518207). The relaxed volume is 1.6% smaller. In the measured cell, the relaxed fractional coordinates put every atom within 0.01 Å of its measured place.", "The measured enthalpy of formation is −0.673 eV per atom, at 298.16 K, taken here to be of the form with space group I4/mcm (quoted by Petrocelli and Capotosto, NASA CR-135, 1964).", "A measured enthalpy of formation is usually for about 298 K, and from the elements in their standard states. It includes zero-point motion and the heat that the compound and its elements take up from 0 K, which a calculated formation energy leaves out.", "Measured: formation enthalpy -62.2 kcal/mol (298 K).", "Measured: formation enthalpy -260.2 kJ/mol (298 K).", "Measured: formation enthalpy -62.1 kcal/mol (298 K).", "Measured: volume 16.35 Å³/atom (diffraction)."], "notes_on_the_results": {"notes": ["Another structure of this formula, one from the Materials Project in space group Imm2, lies 16 meV per atom above the crystal.", "The relaxed crystal is itself among the listed phases, one from the Materials Project, and the Materials Project or the COD lists a sample in its space group.", "The band gap is indirect, from the zone-boundary point k = (1, 0, 0) to a point near k = (0, 0, 0.55). The least direct gap lies at a point near k = (0, 0, 0.57). Here k is in the reciprocal axes of the conventional cell."]}, "run_times": {"relaxation_and_ground_state": ["r²SCAN single point, 11 runs: from 6 s (16 atoms, 32 k-points, light settings) to 20 s (16 atoms, 144 k-points, spin-polarised) on 4 vCPUs (AMD EPYC), summing to 2.3 min.", "r²SCAN single point (16 atoms, 144 k-points, spin-polarised): 14 s on 16 vCPUs (AMD EPYC).", "r²SCAN relaxation (16 atoms, 32 k-points, spin-polarised, 7 steps): 21 s on 4 vCPUs (AMD EPYC).", "r²SCAN single point with band energies, 3 runs (16 atoms, 144 k-points, spin-polarised): from 13 s (bands at 12 k-points) to 16 s (bands at 54 k-points) on 16 vCPUs (AMD EPYC), summing to 43 s.", "Together these used 26 vCPU-minutes."]}}